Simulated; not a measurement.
{"formula": "Na6Be8O11", "space_group": "P-1", "property": "dielectric response", "method": {"name": "r²SCAN perturbation theory, at 0 K", "program": "dft", "known_error": "In our tests against measurements, in r²SCAN, electronic permittivities of main-group and closed-shell compounds were typically 4% too high (65 crystals), and static ones under 20 were 4% off (85, mostly measured at room temperature)."}, "notes": ["The indices and the reflectance, at normal incidence, hold well below the gap and above the vibrations, and the polarisability is by Clausius and Mossotti's relation. A single permittivity is a mean over directions, and the single index and the reflectance follow from the mean electronic permittivity. The principal indices are listed lowest first, and the birefringence is their spread.", "Tensors have x along a and y in the plane of a and b, and a Born tensor is that of the atom at its site's listed position, with a row for each direction of the field. An element's sites are numbered in the structure's order.", "The listed frequencies are harmonic, at Γ and transverse, with each degenerate set given once. Stability away from Γ wasn't calculated.", "The remaining notes are on the crystal's structure and ground state.", "The gap in r²SCAN is typically 20 to 30% too narrow, by our tests."], "values": {"static_permittivity": 9.66, "electronic_permittivity": 2.49, "ionic_permittivity": 7.17, "refractive_index": 1.58, "principal_refractive_indices": [1.555, 1.585, 1.598], "birefringence": 0.043, "reflectance_below_the_gap": 0.05, "electronic_polarisability_Å3_per_formula_unit": 20.4, "static_permittivity_tensor": [[6.77, 1.1, 1.04], [1.1, 8.89, -1.24], [1.04, -1.24, 13.3]], "electronic_permittivity_tensor": [[2.43, -0.02, 0.02], [-0.02, 2.53, -0.02], [0.02, -0.02, 2.53]], "born_charges_e": [{"site": "Na1", "mean": 1.06, "tensor": [[1.23, 0.09, -0.02], [0.1, 1.02, -0.02], [-0.04, -0.02, 0.94]]}, {"site": "Na2", "mean": 1.12, "tensor": [[1.19, -0.02, -0.08], [-0.01, 1.06, -0.04], [-0.09, -0.03, 1.11]]}, {"site": "Na3", "mean": 1.02, "tensor": [[0.98, 0.05, 0.01], [0.05, 1.0, 0.03], [0.01, 0.03, 1.1]]}, {"site": "Be1", "mean": 1.58, "tensor": [[1.15, -0.4, 0.52], [-0.38, 1.7, 0.14], [0.53, 0.08, 1.89]]}, {"site": "Be2", "mean": 1.58, "tensor": [[1.12, 0, -0.01], [-0.08, 1.96, -0.07], [0.04, -0.04, 1.65]]}, {"site": "Be3", "mean": 1.56, "tensor": [[1.4, -0.36, 0.29], [-0.36, 1.7, 0.08], [0.28, 0.13, 1.59]]}, {"site": "Be4", "mean": 1.55, "tensor": [[1.23, -0.23, 0.1], [-0.21, 1.86, -0.03], [0.13, -0.05, 1.56]]}, {"site": "O1", "mean": -1.76, "tensor": [[-1.56, 0.26, -0.6], [0.26, -1.48, 0.26], [-0.64, 0.32, -2.25]]}, {"site": "O2", "mean": -1.71, "tensor": [[-1.69, 0.38, -0.33], [0.41, -1.81, 0.03], [-0.39, 0.06, -1.62]]}, {"site": "O3", "mean": -1.73, "tensor": [[-1.39, -0.05, -0.41], [-0.02, -1.94, -0.28], [-0.42, -0.32, -1.87]]}, {"site": "O4", "mean": -1.77, "tensor": [[-1.5, 0.11, -0.02], [0.16, -2.04, -0.05], [-0.09, -0.02, -1.78]]}, {"site": "O5", "mean": -1.7, "tensor": [[-1.47, 0.11, 0.08], [0.11, -1.91, -0.16], [0.12, -0.08, -1.72]]}, {"site": "O6", "mean": -1.68, "tensor": [[-1.47, 0.19, 0.18], [0.1, -1.86, 0.23], [0.24, 0.11, -1.72]]}], "infrared_active_frequencies_cm-1": [60, 105, 123, 144, 153, 156, 177, 202, 222, 233, 249, 270, 277, 301, 337, 364, 378, 427, 435, 495, 532, 554, 582, 588, 607, 651, 694, 769, 783, 851, 858, 914, 957, 1007, 1029, 1100], "permittivity_that_each_adds": [2.45, 1.04, 0.21, 0.15, 0.4, 0.14, 0.23, 0.29, 0.01, 0.15, 0.4, 0.22, 0.08, 0.03, 0.02, 0.06, 0.05, 0.01, 0.07, 0.01, 0.02, 0.01, 0.07, 0.03, 0.04, 0.01, 0.19, 0.17, 0.01, 0.25, 0.1, 0.05, 0.02, 0.08, 0.08, 0.03], "other_optical_frequencies_cm-1": [73, 107, 118, 152, 172, 177, 192, 201, 217, 229, 254, 265, 283, 332, 370, 387, 410, 416, 496, 505, 523, 572, 591, 596, 612, 646, 654, 685, 702, 805, 876, 939, 985, 1010, 1039, 1053], "highest_polar_longitudinal_frequency_cm-1": 1161}, "structure": {"cell": {"a": 5.204, "b": 6.379, "c": 8.228, "alpha": 103.01, "beta": 94.43, "gamma": 103.22}, "sites": [["Na", "2i", 0.0337, 0.2584, 0.5812], ["Na", "2i", 0.1949, 0.7701, 0.7822], ["Na", "2i", 0.2208, 0.3866, 1.0003], ["Be", "2i", 0.1658, 0.9751, 0.1524], ["Be", "2i", 0.4447, 0.429, 0.3638], ["Be", "2i", 0.4642, 0.735, 0.2549], ["Be", "2i", 0.4763, 0.1364, 0.4493], ["O", "1a", 0, 0, 0], ["O", "2i", 0.2136, 0.7462, 0.149], ["O", "2i", 0.2589, 0.1723, 0.3115], ["O", "2i", 0.3311, 0.6124, 0.4914], ["O", "2i", 0.3633, 0.0501, 0.613], ["O", "2i", 0.4273, 0.4762, 0.7814]], "relaxed_in": "r²SCAN", "starting_structure": "a measured one from the Crystallography Open Database"}, "ground_state": {"method": "r²SCAN", "program": "dft", "energy_above_hull_meV_per_atom": 4, "magnetic_order": "none"}, "notes_on_the_results": {"notes": ["Of the 7.17 that the ions add to the mean permittivity, 2.45 comes from the vibration at 60 cm⁻¹ (kinetic energy 59% Na and 35% O) and 1.04 from that at 105 cm⁻¹ (60% Na and 35% O). The polar vibrations' mean frequency, weighted by what each adds and taken over inverse squares, is 91 cm⁻¹.", "The lowest optical vibration's kinetic energy is 59% Na and 35% O, and the highest one's 58% Be and 42% O.", "The structure's symmetry forbids piezoelectricity."]}, "run_times": {"this_property": ["r²SCAN DFPT Γ-point phonons, permittivity and Born charges with their ground state (25 atoms, 48 k-points, further k-points of its own for the field's response): 57 s on 16 vCPUs (AMD EPYC)."]}}